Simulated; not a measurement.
{"formula": "Ge3As2P", "space_group": "C2/m", "property": "relaxed structure and formation energy", "method": {"name": "r²SCAN+rVV10", "program": "dft", "known_error": "On layered crystals in our tests, it missed measured formation enthalpies by 0.08 eV per atom and volumes by 1.9% on average. Its competing phases and elements may have used any of our builds. Put on one zero, their energies agreed within 0.13 meV per atom in nine of ten, but about one magnetic run in fifty ended in another state."}, "notes": ["The hull is built from a list of measured and predicted phases of these elements, in the same method. Most of those were relaxed by a learned potential and then loosely by DFT, which in a few left the potential's cell as it was.", "A label such as Ge1 counts that element's sites, in the structure's order.", "Our list of phases has no other structure of this formula, so none was compared."], "caution": "Some of these results are doubtful; see the notes after them.", "values": {"formation_energy_eV_per_atom": -0.043, "energy_above_hull_meV_per_atom": 1, "cohesive_energy_eV_per_atom": 3.68, "band_gap_eV": 0.65, "gap_is_direct": false, "least_direct_gap_eV": 0.75, "density_g_per_cm3": 4.83, "volume_Å3_per_atom": 22.85, "magnetic_order": "none", "dimensions_of_bonding": 2, "is_polar": false, "nearest_neighbours_Å": {"Ge–P": 2.34, "Ge–As": 2.44, "Ge–Ge": 2.45}, "neighbours": {"Ge1": "1 Ge at 2.45 Å and 3 As (2 at 2.45 and 1 at 2.49 Å) [GeAs₃, with angles of 99 and 116°]", "Ge2": "2 P at 2.37 Å, 1 As at 2.44 Å and 1 Ge at 2.45 Å [GeP₂As, with angles of 104 and 109°]", "Ge3": "1 P at 2.34 Å, 2 As at 2.45 Å and 1 Ge at 2.45 Å [GePAs₂, with angles of 99 and 110°]", "As1": "3 Ge (2 at 2.45 and 1 at 2.49 Å)", "As2": "3 Ge (1 at 2.44 and 2 at 2.45 Å)", "P": "3 Ge (1 at 2.34 and 2 at 2.37 Å)"}, "lowest_mixture_of_other_formulas": [{"formula": "GeAs", "space_group": "C2/m", "share_of_atoms": 0.667, "formation_energy_eV_per_atom": -0.056, "structure_is_from": "the Materials Project"}, {"formula": "GeP", "space_group": "C2/m", "share_of_atoms": 0.333, "formation_energy_eV_per_atom": -0.021, "structure_is_from": "the Materials Project"}], "energy_above_that_mixture_meV_per_atom": 1}, "structure": {"cell": {"a": 15.849, "b": 3.729, "c": 9.532, "beta": 103.24}, "sites": [["Ge", "4i", 0.0681, 0, 0.0917], ["Ge", "4i", 0.2554, 0, 0.7089], ["Ge", "4i", 0.3701, 0, 0.5746], ["As", "4i", 0.0331, 0, 0.3329], ["As", "4i", 0.3419, 0, 0.9564], ["P", "4i", 0.339, 0, 0.3229]], "relaxed_in": "r²SCAN+rVV10", "before_relaxation": {"source": "a calculated one from the Open Quantum Materials Database", "space_group": "C2/m", "cell": {"a": 15.884, "b": 3.787, "c": 9.605, "beta": 102.32}, "sites": [["Ge", "4i", 0.0688, 0, 0.0918], ["Ge", "4i", 0.2535, 0, 0.7101], ["Ge", "4i", 0.3697, 0, 0.5732], ["As", "4i", 0.0329, 0, 0.3355], ["As", "4i", 0.3398, 0, 0.9576], ["P", "4i", 0.3413, 0, 0.3209]]}}, "notes_on_the_results": {"notes": ["DFT reaches this structure both by itself and after a learned potential has taken the relaxation's first steps. No distortion of lower symmetry was looked for, except any that an order of spins or orbitals brings, so the crystal may be unstable against one.", "With a gap as narrow as this crystal's, r²SCAN+rVV10 can put the wrong valley lowest, as it does in Ge.", "Through its 3 As, Ge1 shares corners with 6 Ge (Ge–As–Ge 92 to 99°). Through its 1 As and 2 P, Ge2 shares corners with 6 Ge (Ge–P/As–Ge 92 to 104°). Through its 2 As and 1 P, Ge3 shares corners with 6 Ge (Ge–P/As–Ge 95 to 99°).", "The strongest bonds, judged by their lengths, form layers, and the shortest contact between those is As–P at 3.50 Å.", "The formation energy is relative to diamond Ge, grey As and black P (measured enthalpies usually start from red P or else from white P, which lies higher).", "No moments survive from a start with parallel spins.", "The band gap is indirect, from the zone-boundary point k = (1, 0, −0.5) to a point near k = (1, 0.47, −0.5). The least direct gap lies at a point near k = (0.94, 0, −0.39). Here k is in the reciprocal axes of the conventional cell.", "At its size, the gap in r²SCAN+rVV10 is typically 20 to 40% too narrow, by our tests, and can be under half the real one."]}, "run_times": {"relaxation_and_ground_state": ["The learned potential PET-MAD, first guess at the structure, which DFT may not use (12 atoms): 12 s on 4 vCPUs (AMD EPYC).", "r²SCAN+rVV10 single point, 2 runs (12 atoms, 36 k-points, spin-polarised): 16 s each on 4 vCPUs (AMD EPYC).", "r²SCAN+rVV10 relaxation, 5 runs (12 atoms): from 8 s (36 k-points, 6 steps) to 16 s (81 k-points, 9 steps) on 16 vCPUs (AMD EPYC), summing to 60 s.", "r²SCAN+rVV10 single point with band energies, 3 runs (12 atoms, 96 k-points): from 7 s (bands at 10 k-points) to 16 s (bands at 139 k-points) on 16 vCPUs (AMD EPYC), summing to 32 s.", "Together these used 27 vCPU-minutes."]}}